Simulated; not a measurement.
{"material": "A free film of monoclinic (P2₁/c) Hf0.5Zr0.5O2 with (101) faces, 8 layers of cations thick, at its crystal's own lattice, bare", "series": ["A free film of Hf0.5Zr0.5O2, about 1.5 nm thick, at its crystal's own lattice, bare. What changes is the phase and its face.", "A free film of a compound in the phase monoclinic (P2₁/c) with (101) faces, 8 layers of cations thick, at its crystal's own lattice, bare. What changes is the compound.", "A free film of Hf0.5Zr0.5O2 with faces that come from the fluorite cube's {110}, 8 layers of cations thick, at its crystal's own lattice, bare. What changes is the phase and its face.", "A free film of monoclinic (P2₁/c) Hf0.5Zr0.5O2 with (101) faces, at its crystal's own lattice, bare. What changes is the thickness.", "A free film of monoclinic (P2₁/c) Hf0.5Zr0.5O2 with (101) faces, 8 layers of cations thick, at its crystal's own lattice, with both faces ended alike. What changes is the ending."], "method": "Plane-wave PAW DFT in VASP 6.6.1, with static nuclei and a 600 eV cutoff, on a neutral periodic film of Hf8Zr8O32 with 14 Å of vacuum and a dipole correction. It was cut from the crystal's r²SCAN+rVV10 structure (indexed on a cell of 5.107, 5.209 and 5.268 Å at 90.0°, 99.2° and 90.0°), with a face of 5.209 × 7.902 Å at 90.0°. Hf and Zr fill alternate planes, which cross the film. Energies are on a 2×1 k-mesh that is shifted off Γ. Levels are on a 2×2 one with Γ, which can miss a band's edge, and so are HSE06's energies, as differences from r²SCAN+rVV10's. One-shot HSE06 is HSE06's energy and levels on r²SCAN+rVV10's orbitals, without self-consistency. There is no vibrational energy, substrate or electrode. The learned potential PET-MAD, with an electrostatic term of ours, relaxed 1346 arrangements of a face on 4 cuts of the crystal, with the inside held, and then 35 whole films. It also relaxed 12 starts made from the forms that like films take at another thickness or strain, in a smaller cell or in a like compound, or from its own with Hf and Zr exchanged. With steps from PET-MAD, r²SCAN+rVV10 relaxed 2 structures, and this is the lowest that keeps the phase. The others ended +0.16 eV from it. No larger cell was searched, and no other phase unless this film or a like one fell into it. Every atom was free, with no symmetry. The other functionals' values are single points on that structure and on its crystal's. By our own marks, a film keeps its phase if at most a twentieth of its middle layers' bonds break, as few are new, and as vectors they lie within 0.42 Å of the crystal's on average. A bond that moves by over 1.2 Å counts as broken.", "known_errors": ["r²SCAN+rVV10's bare surface energies, as means over Wulff shapes, against 17 measured on oxides, nearly all by calorimetry on powders: 28% off on average (our mark is 25%), and 7 are too large in size; the changes between them are 79% off (mark 50%), and 37 of 49 go the right way. This missed our marks. The measurements disagree too: monoclinic ZrO2 has 3.45 J/m² by its heat of solution (Radha et al., 2009), and 1.93 by that of adsorbing water (Drazin and Castro, 2015).", "r²SCAN+rVV10's shifts of the outer atoms, against 18 from diffraction on TiO2, Al2O3, MgO and ZnO: 64% off on average (our mark is 40%), and 12 are too large in size; 16 of 18 have the right sign. This missed our marks.", "The crystals' ionisation energies in HSE06, one-shot or self-consistent, against 9 from photoemission on oxides and GaN: 7% off on average (our mark is 10%), and 3 are too large in size; the changes between them are 71% off (mark 50%), and 24 of 27 go the right way. This missed our marks.", "A search with twice the effort, from another seed, found a lower form, by over 0.02 J/m², in 0 of 40 bare films that keep their phase. The largest gain was 0.00 J/m², or 0% of their mean surface energy.", "The records give the forms so found, but a film with no such start may have missed as much.", "In PBEsol, Quantum ESPRESSO's energies for each area differ from VASP's by 1.1% on average, in 82 of our bare films.", "On average over the 306 of our bare Hf0.5Zr0.5O2 films that had both, one-shot HSE06 differs from self-consistent HSE06 by 0.2% in the energy for each area, +0.05 eV (+0.6%) in the ionisation energy and +0.13 eV (+2.4%) in the gap."], "thickness_at_the_crystal's_density_nm": 1.34, "r²SCAN+rVV10_phase": "Of the 84 bonds that its middle has as cut, it has broken 2, and it has made 0 new. As vectors they lie 0.20 Å from the crystal's. The coordination there is 6.7. So it keeps its phase.", "energies": {"about": "The film's energy over that of its crystal, for the area of its two faces, so it's their mean.", "surface_energy_J_per_m2": {"r²SCAN+rVV10": 2.008, "r²SCAN": 1.767, "PBEsol": 1.675, "LDA": 1.917, "one-shot HSE06": 1.629, "HSE06": 1.628, "spread_as_percent_of_the_main_value": 19}, "the_compound's_usual_phase": "monoclinic (P2₁/c)", "the_film's_energy_over_that_phase's_crystal_meV_per_cation": {"r²SCAN+rVV10": 645.0, "r²SCAN": 567.3, "PBEsol": 537.7, "LDA": 615.7, "one-shot HSE06": 523.2, "HSE06": 522.7}}, "r²SCAN+rVV10_stress": {"about": "The film's stress beyond its crystal's, as the mean of its two faces. It's positive where a face would shrink, and x is along the cell's first axis.", "surface_stress_N_per_m": {"xx": 1.53, "yy": -0.6, "xy": 0.02}}, "levels_eV": {"the_top's_vacuum_over_the_bottom's": {"r²SCAN+rVV10": -0.01, "r²SCAN": -0.01, "PBEsol": -0.01, "LDA": -0.01, "HSE06": -0.01}, "about_the_edges": "Against the vacuum beside each face. The film's own edges are its last filled and first empty levels, wherever in the film they lie. The crystal's edges are those of the bulk, placed by the mean potential at the middle layers' cations, so they leave out surface states and confinement.", "the_film's_own_edges": {"r²SCAN+rVV10": {"top": {"ionisation_energy": 6.35, "electron_affinity": 1.73}, "bottom": {"ionisation_energy": 6.36, "electron_affinity": 1.74}, "gap": 4.62}, "one-shot HSE06": {"top": {"ionisation_energy": 7.08, "electron_affinity": 1.38}, "bottom": {"ionisation_energy": 7.09, "electron_affinity": 1.39}, "gap": 5.7}, "HSE06": {"top": {"ionisation_energy": 7.01, "electron_affinity": 1.48}, "bottom": {"ionisation_energy": 7.01, "electron_affinity": 1.49}, "gap": 5.52}}, "the_crystal's_edges": {"r²SCAN+rVV10": {"top": {"ionisation_energy": 6.23, "electron_affinity": 1.96}, "bottom": {"ionisation_energy": 6.24, "electron_affinity": 1.97}, "gap": 4.27}, "one-shot HSE06": {"top": {"ionisation_energy": 6.96, "electron_affinity": 1.51}, "bottom": {"ionisation_energy": 6.97, "electron_affinity": 1.52}, "gap": 5.45}, "HSE06": {"top": {"ionisation_energy": 6.88, "electron_affinity": 1.53}, "bottom": {"ionisation_energy": 6.89, "electron_affinity": 1.54}, "gap": 5.35}}}, "r²SCAN+rVV10_structure": {"about": "Coordinations are Hoppe's effective ones, with their weighted bond lengths. An anion's charge is Bader's, with its hydrogens'. A face's anions are those down to 1.2 Å under its outer layer of cations.", "space_group_within_0.05_A": "P2_1", "its_cut_leaves_two_like_faces": true, "the_crystal": {"coordination": 6.7, "bond_A": 2.134, "bader_charge_e": 2.66, "anions": ["4 O on 3 cations at 2.09 Å, -1.31 e", "4 O on 4 cations at 2.20 Å, -1.36 e"]}, "layers_of_cations_from_the_top": {"coordination": [4.8, 5.8, 6.7, 6.6, 6.6, 6.7, 5.9, 4.8], "bond_A": [2.028, 2.112, 2.131, 2.132, 2.133, 2.131, 2.113, 2.028], "bader_charge_e": [2.56, 2.65, 2.66, 2.66, 2.66, 2.66, 2.65, 2.55]}, "spacings_between_them_A": [1.236, 1.971, 1.611, 1.743, 1.612, 1.97, 1.237], "their_changes_from_the_crystal's_percent": [-26.4, 17.1, -4.0, 3.6, -4.0, 17.1, -26.3], "each_face's_anions_and_any_foreign_ones_inside": {"top": ["2 O on 2 cations at 1.99 Å, -1.26 e", "2 O on 3 cations at 2.13 Å, -1.32 e", "1 O on 4 cations at 2.19 Å, -1.36 e"], "bottom": ["2 O on 2 cations at 1.99 Å, -1.26 e", "2 O on 3 cations at 2.13 Å, -1.32 e", "1 O on 4 cations at 2.19 Å, -1.36 e"]}, "cell_A": [[5.209, 0.0, 0.0], [0.0, 7.902, 0.0], [0.0, 0.0, 26.6]], "fractional_positions": {"O": "0.7827 0.2319 0.7376; 0.2774 0.5986 0.7300; 0.2150 0.0110 0.7231; 0.7659 0.6305 0.7118; 0.2623 0.3421 0.6693; 0.7015 0.9571 0.6685; 0.7546 0.3726 0.6488; 0.3120 0.7626 0.6467; 0.2387 0.0836 0.6062; 0.8183 0.7033 0.6062; 0.1809 0.4939 0.5866; 0.7442 0.1108 0.5822; 0.2619 0.8299 0.5413; 0.6746 0.4446 0.5413; 0.7483 0.8499 0.5222; 0.3136 0.2354 0.5211; 0.8138 0.1844 0.4788; 0.2482 0.5696 0.4777; 0.1744 0.9749 0.4586; 0.7615 0.5896 0.4586; 0.2444 0.3088 0.4175; 0.6810 0.9253 0.4134; 0.3176 0.7163 0.3937; 0.7383 0.3360 0.3937; 0.8110 0.6567 0.3533; 0.2541 0.0471 0.3512; 0.2003 0.4623 0.3313; 0.7616 0.0773 0.3307; 0.2649 0.7888 0.2881; 0.7139 0.4084 0.2767; 0.7762 0.8212 0.2700; 0.2823 0.1875 0.2624", "Hf": "0.5614 0.4147 0.7143; 0.0439 0.5752 0.6574; 0.5495 0.8886 0.5942; 0.0400 0.0564 0.5312; 0.5397 0.3631 0.4687; 0.0492 0.5310 0.4057; 0.5431 0.8444 0.3425; 0.0608 0.0048 0.2857", "Zr": "0.4576 0.8212 0.7134; 0.9801 0.1332 0.6774; 0.4573 0.3075 0.5924; 0.9578 0.6188 0.5342; 0.4579 0.8007 0.4657; 0.9568 0.1121 0.4075; 0.4795 0.2866 0.3227; 0.9561 0.5984 0.2865"}}, "run_times": ["a crystal's r²SCAN+rVV10 relaxation in VASP, with steps from PET-MAD, 5 runs (12 to 24 atoms): 246 to 776 s each on 16 vCPUs (AMD EPYC, Intel Xeon).", "a search of the faces with the learned potential PET-MAD, 3 runs (48 atoms): 407 to 950 s each on 16 vCPUs (AMD EPYC).", "a film's r²SCAN+rVV10 relaxation in VASP, with steps from PET-MAD, 2 runs (48 atoms): 333 to 650 s each on 16 vCPUs (AMD EPYC).", "relaxations with the learned potential PET-MAD, 2 runs (48 atoms): 41 to 48 s each on 8 vCPUs (AMD EPYC, Intel Xeon).", "a film's single points in VASP, in r²SCAN+rVV10, r²SCAN, PBEsol and the LDA, with Bader's charges by critic2 (48 atoms): 466 s on 16 vCPUs (Intel Xeon).", "a film's one-shot HSE06 single point in VASP, after one in r²SCAN+rVV10 (48 atoms): 769 s on 16 vCPUs (AMD EPYC).", "a film's HSE06 single point in VASP, after one in r²SCAN+rVV10 (48 atoms): 5,443 s on 32 vCPUs (AMD EPYC).", "a crystal's single points in VASP, in r²SCAN+rVV10, r²SCAN, PBEsol and the LDA, with Bader's charges by critic2 (12 atoms): 245 s on 8 vCPUs (AMD EPYC).", "a crystal's one-shot HSE06 single point in VASP, after one in r²SCAN+rVV10, 2 runs (12 atoms): 210 to 292 s each on 8 vCPUs (AMD EPYC).", "a crystal's HSE06 single point in VASP, after one in r²SCAN+rVV10, 2 runs (12 atoms): 929 s each on 32 vCPUs (AMD EPYC, Intel Xeon).", "a crystal's single points in VASP, in r²SCAN+rVV10, r²SCAN, PBEsol and the LDA, with Bader's charges by critic2 (12 atoms): 322 s on 16 vCPUs (AMD EPYC)."]}